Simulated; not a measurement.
{"material": "amorphous SiO₂/largely crystalline HfO₂ with an oxide layer of 50% Ce and 50% W", "family": "dipole layers between amorphous silica and largely crystalline hafnia", "design": {"dopant": "Ce", "codopant": "W", "share": 50}, "added_cations_1e14_per_cm2": {"Ce": 3.63, "W": 3.63}, "method": "Learned potentials made this structure. NEP89 quenched the two films, and PET-MAD relaxed them, and then, with every mass set to 25 u, melted the middle of the stack at 5000 K, held it at 3200 K for 4.5 ps, cooled it to 1400 K in 9 ps and then to 100 K, and relaxed it. r²SCAN at 500 eV (PAW, Γ point, dipole correction) then relaxed it for up to 12 steps, towards 0.12 eV/Å. Atoms tagged 0 stayed where the potentials put them, and those tagged 2 moved as one body. The undoped stacks' and crystalline oxides' values were calculated beforehand in the DFT code, with the same PAW files. A threshold shift is the vacuum step of a blank, which is the same stack with a layer of HfO₂, less this stack's.", "check_against_measurements": "This method missed its check: for six elements, differences between mean shifts were 0.32 V off, where 0.25 was allowed and predicting no change gives 0.44. That supports a large change's direction, and not its size. The other quantities are unchecked. No measured shift was compared for Ce. No measured shift was compared for W.", "limits": "There is no silicon channel, gate metal or fixed charge, and the layer was put at the interface by hand. The potentials have no explicit long-range electrostatics. PET-MAD's energies favour large dipoles more than r²SCAN's do, so it probably exaggerates differences between layers. The slab's free faces can set its gap. The melt's height is fixed by an assumed volume for each oxide, which the added thickness mostly repeats.", "note": "This is one small glass. Its step scatters from glass to glass by 0.6 to 1.2 V, depending on the layer, so only the mean of many is a prediction. A state's shares are as the DFT code divides it among the atoms, and another division would give other shares.", "zero_of_the_shifts": "The blank only adds HfO₂ to HfO₂, which should shift nothing, yet its vacuum step lies 0.26 ± 0.05 V from that of the stack with no layer, for an unknown cause. So the zero of these shifts is unsure by about that much, and those from the blank were mostly more negative than the measured ones.", "threshold_shift_of_all_cells_V": {"mean": -0.465, "standard_error": 0.059, "cells": 124, "mean_from_the_stack_with_no_layer": -0.196}, "r2SCAN": {"vacuum_step_hafnia_less_silica_eV": -0.94, "slab_gap_eV": 0.778, "highest_filled_state_shares": {"O": 0.95, "Si": 0.0, "Hf": 0.04, "Ce": 0.0, "W": 0.0}, "lowest_empty_state_shares": {"O": 0.02, "Si": 0.0, "Hf": 0.0, "Ce": 0.98, "W": 0.0}, "threshold_shift_V": 0.172, "largest_force_left_eV_per_angstrom": 0.452, "dopants": {"Ce": {"effective_coordination_number": 3.95, "oxygen_bond_angstrom": 2.103, "share_of_its_oxygens_on_Si": 0.25, "share_of_its_oxygens_on_Hf": 0.44}, "W": {"effective_coordination_number": 4.32, "oxygen_bond_angstrom": 1.828, "share_of_its_oxygens_on_Si": 0.26, "share_of_its_oxygens_on_Hf": 0.37}}, "Si_O_Si_bridges": 43, "oxygens_on_one_Si": 10, "O_O_bonds": 0}, "structure_from_the_learned_potentials": {"cell_angstrom": [10.5, 10.5, 30.0], "elements": "O Si Si O O Si Si O O Si O O O O O O Si Si O O O O O Si O O O O O Si O O Si Si Si O O O O O Si O Si O O Si O Si O O O O O O Si Si Si O Si O Si O O O O O Si Si Si O O O O O Hf O O O O O Hf O Hf O Hf O O O O Hf O O O O O Hf O Hf Hf O Hf O O Hf Hf O O O O Hf O O Hf O O Hf Hf O Hf Hf O Hf Hf O O O Hf O O O O Hf O Hf O O Hf Hf O O O O O O O O O O O O Ce O O W O Ce O O O O O W O W Ce O O Ce W O O O", "tags": "1000100101101101111100110000111110100111001011001001100111001011001001112222122121212212112222211222212112121122122112121111112121122112221111111111111111111111111111111111", "positions_angstrom": [[1.565, 5.626, 10.009], [0.858, 0.258, 6.447], [0.683, 7.931, 6.099], [0.767, 7.976, 7.729], [3.978, 2.394, 12.237], [5.648, 7.048, 6.353], [1.409, 3.101, 6.512], [2.408, 5.173, 12.41], [6.904, 7.275, 5.301], [3.844, 1.108, 11.262], [0.089, 9.631, 11.91], [8.52, 2.298, 7.974], [5.204, 0.215, 11.302], [9.888, 1.414, 17.374], [2.857, 6.079, 7.819], [2.643, 0.163, 11.904], [0.613, 1.14, 16.392], [4.81, 3.618, 12.968], [8.96, 7.676, 11.104], [1.854, 8.879, 10.112], [10.346, 3.455, 6.254], [1.143, 9.414, 5.565], [1.631, 3.129, 10.732], [9.33, 9.248, 10.948], [4.306, 6.373, 5.698], [8.108, 4.556, 6.753], [7.948, 8.412, 7.386], [8.141, 2.042, 5.501], [7.991, 10.126, 11.282], [7.785, 2.693, 9.349], [8.028, 5.228, 11.646], [2.184, 8.357, 12.907], [5.075, 6.259, 11.457], [8.178, 8.204, 5.765], [6.621, 0.071, 10.525], [1.36, 10.481, 7.97], [1.685, 6.778, 5.571], [3.4, 1.518, 9.751], [6.373, 9.46, 9.372], [5.834, 4.834, 17.734], [8.206, 0.493, 6.055], [6.148, 6.028, 7.502], [9.019, 3.975, 11.755], [6.993, 0.261, 7.15], [2.973, 8.665, 16.003], [1.68, 9.3, 11.7], [1.627, 2.932, 8.099], [8.802, 3.104, 6.578], [9.907, 9.489, 9.441], [5.395, 8.51, 7.083], [6.852, 3.969, 9.004], [8.932, 3.066, 10.422], [4.054, 6.507, 10.213], [9.749, 0.4, 6.569], [2.838, 5.842, 6.225], [2.559, 2.87, 9.421], [7.937, 6.51, 10.665], [6.418, 6.984, 10.915], [6.639, 9.308, 7.818], [1.596, 1.596, 5.879], [1.385, 4.641, 11.292], [2.412, 4.269, 5.939], [4.573, 6.958, 12.832], [6.848, 1.531, 9.895], [9.667, 7.594, 5.576], [8.064, 9.692, 5.06], [3.051, 5.629, 9.33], [0.899, 9.18, 8.82], [7.376, 5.182, 8.07], [8.248, 6.095, 9.109], [8.728, 3.024, 13.008], [3.609, 4.096, 9.302], [4.511, 6.504, 23.129], [4.181, 8.254, 24.94], [3.032, 10.004, 24.514], [6.99, 4.754, 24.893], [8.328, 6.017, 18.994], [9.434, 8.257, 24.937], [7.032, 10.007, 22.934], [0.737, 5.416, 14.811], [0.369, 1.254, 23.407], [0.715, 2.402, 15.346], [5.625, 4.753, 23.415], [5.865, 8.234, 21.318], [3.035, 3.004, 24.511], [1.738, 4.759, 24.89], [5.883, 4.849, 21.212], [7.038, 6.498, 22.932], [5.166, 10.017, 14.159], [1.843, 9.944, 20.789], [4.508, 3.004, 23.121], [4.507, 10.007, 23.129], [9.76, 6.508, 23.124], [1.736, 1.254, 24.88], [9.433, 4.759, 24.94], [4.734, 1.368, 19.446], [2.002, 0.891, 17.286], [8.288, 6.504, 24.517], [5.623, 1.256, 23.418], [9.431, 1.25, 24.935], [8.287, 3.005, 24.522], [8.338, 8.184, 20.843], [1.783, 3.008, 22.927], [4.641, 4.781, 19.571], [2.066, 2.978, 20.763], [7.039, 3.005, 22.936], [3.482, 3.162, 19.098], [9.759, 3.008, 23.132], [5.921, 1.249, 21.285], [9.846, 1.275, 19.434], [9.753, 10.004, 23.119], [6.992, 8.254, 24.886], [9.928, 4.721, 19.64], [1.783, 10.001, 22.926], [1.787, 6.504, 22.927], [7.329, 2.992, 20.868], [1.992, 6.487, 20.815], [4.178, 1.259, 24.939], [7.77, 4.012, 17.27], [3.035, 6.503, 24.515], [3.018, 9.384, 18.752], [7.211, 10.033, 20.792], [7.317, 6.443, 20.855], [0.675, 4.736, 21.305], [8.521, 3.134, 19.034], [3.471, 6.491, 19.298], [0.374, 4.758, 23.412], [0.71, 8.13, 17.368], [1.74, 8.256, 24.884], [8.921, 3.536, 15.546], [8.53, 10.157, 19.23], [8.286, 10.004, 24.516], [6.989, 1.258, 24.894], [4.542, 8.25, 19.702], [2.09, 4.179, 16.766], [4.18, 4.75, 24.934], [0.373, 8.258, 23.409], [5.621, 8.255, 23.415], [8.442, 1.337, 20.984], [8.483, 4.722, 21.145], [5.98, 6.794, 19.283], [5.958, 2.971, 19.429], [0.63, 8.282, 21.226], [0.544, 6.403, 19.397], [0.783, 10.185, 15.68], [9.964, 4.697, 17.421], [7.853, 8.2, 17.568], [4.186, 4.404, 14.262], [4.724, 1.31, 17.467], [0.598, 10.092, 19.151], [3.414, 10.325, 14.321], [3.121, 1.116, 20.657], [5.658, 9.981, 19.422], [1.915, 9.407, 17.214], [3.151, 8.318, 21.111], [4.228, 2.99, 16.464], [3.15, 4.717, 21.053], [3.505, 1.848, 14.988], [6.153, 2.824, 13.486], [6.642, 2.818, 16.084], [8.062, 0.872, 14.595], [6.727, 6.832, 17.422], [5.31, 7.501, 16.708], [0.499, 4.159, 16.008], [9.647, 8.244, 19.068], [5.241, 4.67, 11.8], [0.635, 1.187, 21.234], [2.934, 6.419, 13.98], [7.694, 2.513, 14.492], [7.63, 5.784, 16.239], [10.445, 4.665, 11.953], [0.605, 3.018, 19.4]]}, "structure_after_r2SCAN": {"cell_angstrom": [10.5, 10.5, 30.0], "elements": "O Si Si O O Si Si O O Si O O O O O O Si Si O O O O O Si O O O O O Si O O Si Si Si O O O O O Si O Si O O Si O Si O O O O O O Si Si Si O Si O Si O O O O O Si Si Si O O O O O Hf O O O O O Hf O Hf O Hf O O O O Hf O O O O O Hf O Hf Hf O Hf O O Hf Hf O O O O Hf O O Hf O O Hf Hf O Hf Hf O Hf Hf O O O Hf O O O O Hf O Hf O O Hf Hf O O O O O O O O O O O O Ce O O W O Ce O O O O O W O W Ce O O Ce W O O O", "tags": "1000100101101101111100110000111110100111001011001001100111001011001001112222122121212212112222211222212112121122122112121111112121122112221111111111111111111111111111111111", "positions_angstrom": [[1.558, 5.526, 9.955], [0.858, 0.258, 6.447], [0.683, 7.931, 6.099], [0.767, 7.976, 7.729], [3.969, 2.358, 12.127], [5.648, 7.048, 6.353], [1.409, 3.101, 6.512], [2.46, 5.007, 12.305], [6.904, 7.275, 5.301], [3.828, 0.999, 11.286], [0.134, 9.567, 11.937], [8.52, 2.298, 7.974], [5.26, 0.152, 11.395], [10.257, 1.28, 17.257], [2.857, 6.079, 7.819], [2.764, -0.052, 11.956], [0.842, 0.787, 16.198], [4.842, 3.504, 12.898], [8.933, 7.693, 11.095], [1.848, 8.824, 10.101], [10.346, 3.455, 6.254], [1.143, 9.414, 5.565], [1.598, 3.013, 10.687], [9.366, 9.247, 10.964], [4.306, 6.373, 5.698], [8.108, 4.556, 6.753], [7.948, 8.412, 7.386], [8.141, 2.042, 5.501], [8.05, 10.174, 11.26], [7.773, 2.687, 9.343], [8.045, 5.241, 11.639], [2.191, 8.056, 12.782], [5.071, 6.191, 11.467], [8.178, 8.204, 5.765], [6.662, 0.071, 10.529], [1.36, 10.481, 7.97], [1.685, 6.778, 5.571], [3.391, 1.398, 9.759], [6.377, 9.467, 9.378], [6.235, 4.77, 17.712], [8.206, 0.493, 6.055], [6.148, 6.028, 7.502], [9.018, 3.979, 11.727], [6.993, 0.261, 7.15], [3.283, 8.386, 15.578], [1.71, 9.169, 11.717], [1.627, 2.932, 8.099], [8.802, 3.104, 6.578], [9.921, 9.504, 9.454], [5.395, 8.51, 7.083], [6.852, 3.969, 9.004], [8.924, 3.067, 10.402], [4.042, 6.422, 10.224], [9.749, 0.4, 6.569], [2.838, 5.842, 6.225], [2.572, 2.77, 9.406], [7.92, 6.523, 10.666], [6.389, 6.959, 10.925], [6.639, 9.308, 7.818], [1.596, 1.596, 5.879], [1.375, 4.526, 11.222], [2.412, 4.269, 5.939], [4.556, 6.862, 12.859], [6.806, 1.54, 9.893], [9.667, 7.594, 5.576], [8.064, 9.692, 5.06], [3.056, 5.552, 9.309], [0.899, 9.18, 8.82], [7.376, 5.182, 8.07], [8.232, 6.104, 9.11], [8.746, 3.014, 12.965], [3.614, 4.014, 9.297], [4.799, 6.214, 22.947], [4.469, 7.963, 24.758], [3.32, 9.713, 24.332], [7.278, 4.464, 24.712], [8.748, 5.841, 18.91], [9.722, 7.966, 24.755], [7.32, 9.717, 22.752], [0.839, 5.03, 14.711], [0.656, 0.964, 23.225], [0.937, 1.986, 15.076], [5.913, 4.463, 23.233], [6.147, 7.924, 21.151], [3.323, 2.713, 24.329], [2.025, 4.469, 24.708], [6.174, 4.573, 20.952], [7.326, 6.208, 22.75], [6.394, 9.11, 13.59], [2.128, 9.658, 20.61], [4.796, 2.714, 22.939], [4.795, 9.716, 22.947], [10.047, 6.217, 22.942], [2.024, 0.964, 24.698], [9.721, 4.469, 24.758], [5.056, 1.07, 19.278], [2.363, 0.626, 16.87], [8.576, 6.214, 24.335], [5.911, 0.966, 23.237], [9.719, 0.959, 24.753], [8.574, 2.715, 24.34], [8.66, 7.932, 20.692], [2.071, 2.718, 22.746], [4.915, 4.428, 19.346], [2.374, 2.669, 20.601], [7.326, 2.714, 22.754], [3.794, 2.806, 18.942], [10.047, 2.718, 22.95], [6.21, 1.021, 21.095], [10.165, 0.983, 19.287], [10.041, 9.714, 22.937], [7.28, 7.963, 24.704], [10.235, 4.437, 19.513], [2.071, 9.711, 22.745], [2.075, 6.213, 22.745], [7.618, 2.716, 20.681], [2.34, 6.19, 20.634], [4.465, 0.968, 24.758], [7.909, 3.663, 17.229], [3.323, 6.213, 24.333], [3.441, 9.114, 18.385], [7.565, 9.746, 20.617], [7.61, 6.212, 20.652], [0.986, 4.445, 21.147], [8.85, 2.842, 18.93], [3.887, 6.2, 19.136], [0.662, 4.468, 23.231], [1.279, 7.68, 17.259], [2.028, 7.966, 24.702], [9.103, 3.095, 15.513], [8.887, 9.859, 19.061], [8.574, 9.713, 24.334], [7.277, 0.968, 24.713], [4.87, 8.011, 19.498], [2.239, 3.698, 16.574], [4.467, 4.459, 24.752], [0.66, 7.967, 23.227], [5.909, 7.965, 23.233], [8.736, 1.052, 20.828], [8.758, 4.445, 20.992], [6.448, 6.824, 18.977], [6.332, 2.662, 19.103], [0.911, 8.003, 21.02], [0.926, 6.074, 19.226], [0.769, 9.72, 15.784], [10.206, 4.349, 17.312], [8.39, 7.894, 17.247], [4.109, 4.147, 14.204], [4.994, 0.868, 17.304], [0.978, 9.825, 18.909], [4.648, 9.356, 13.752], [3.429, 0.786, 20.478], [6.018, 9.72, 19.272], [2.294, 9.065, 16.895], [3.43, 8.055, 20.874], [4.164, 2.153, 16.057], [3.451, 4.412, 20.855], [4.182, 0.844, 14.544], [6.178, 2.712, 13.415], [6.722, 2.576, 15.997], [8.08, 0.688, 14.353], [7.126, 6.629, 17.147], [5.831, 7.313, 16.231], [0.622, 3.72, 15.88], [10.021, 7.93, 18.893], [5.29, 4.617, 11.798], [0.927, 0.885, 21.057], [2.806, 6.154, 13.962], [7.756, 2.335, 14.403], [7.997, 5.39, 16.117], [10.46, 4.639, 11.907], [0.93, 2.727, 19.259]]}, "run_times": ["melt and quench of 2 cells with the learned potential PET-MAD, 64 runs (172 atoms): 3,196 to 5,453 s each on 4 vCPUs (AMD EPYC).", "r²SCAN relaxation, 128 runs (172 atoms): 432 to 8,788 s each on 16 vCPUs (AMD EPYC, Intel Xeon).", "HSE06 single point, 4 runs (172 atoms): 599 to 1,943 s each on 16 vCPUs (AMD EPYC, Intel Xeon)."]}